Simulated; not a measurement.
{"formula": "Ti5CuSb2", "space_group": "I4/mcm", "property": "phonon spectrum", "method": {"name": "harmonic phonons by finite displacements in r²SCAN", "program": "The DFT code for the forces and phonopy 4.13 for the interpolation, with our own scripts for the force constants and sums", "known_error": "In our tests on crystals that r²SCAN makes magnetic metals, the highest optical frequency at Γ, without any longitudinal shift, was typically 4% from the measured one and at worst 19% (12 crystals), but it gave a stable ferromagnet (hcp Co) a large imaginary mode in two programs."}, "notes": ["The force constants are from frozen waves at 13 distinct wavevectors, on a superlattice that is at least 20 Å across.", "The k-mesh stands for a supercell 42 Å across, and not the 48 or more that we aim at in a metal, to keep within our limits on one calculation's memory and time.", "The electrons are smeared by 0.15 eV, which weakens any anomaly that comes from the Fermi surface.", "The sums over the modes are given whether or not the crystal survives to each temperature, and leave out anharmonicity, thermal expansion, the electrons' part and the spins' part.", "The k-points can move a metal's low modes far: in our tests a denser mesh raised one by half in one metal, and made a large imaginary one real in another.", "The spectrum is that of this magnetic state, and weak moments that the real metal lacks could hide an instability.", "An instability that the Fermi surface causes between the calculated wavevectors could be missed, as could a weak one to a uniform strain.", "The Debye temperature is that of a Debye spectrum with the same mean frequency, and can lie far from the usual one, which rests on the sound waves.", "The dispersion's lines are in the reciprocal axes of the conventional cell, and run from Γ up to the wave that doubles the primitive cell.", "Wavevectors q are in the reciprocal axes of the conventional cell. After ≡ comes the shortest equivalent one.", "The values leave out spin–orbit coupling."], "caution": "The crystal's structure or ground state is in some doubt; see the notes after the results.", "structure": {"cell": {"a": 10.418, "c": 5.123}, "sites": [["Ti", "4b", 0, 0.5, 0.25], ["Ti", "16k", 0.0735, 0.2135, 0], ["Cu", "4a", 0, 0, 0.25], ["Sb", "8h", 0.1641, 0.6641, 0]], "relaxed_in": "r²SCAN", "starting_structure": "a calculated one from the Materials Project"}, "values": {"has_imaginary_modes": false, "highest_frequency_cm-1": 343, "optical_frequencies_at_gamma_cm-1": [78, 87, 87, 93, 93, 99, 126, 139, 139, 141, 141, 143, 147, 148, 148, 151, 154, 155, 164, 168, 168, 178, 181, 182, 198, 204, 208, 208, 210, 213, 213, 238, 245, 245, 245, 253, 253, 254, 258, 258, 278, 278, 284, 284, 343], "frequencies_at_zone_boundary_cm-1": {"q = (1/2, 1/2, 0)": [54, 59, 64, 72, 85, 92, 99, 102, 110, 119, 120, 122, 130, 132, 136, 145, 148, 150, 156, 159, 160, 164, 165, 168, 172, 175, 182, 192, 202, 206, 207, 213, 216, 217, 239, 241, 251, 256, 256, 257, 257, 257, 258, 262, 274, 278, 288, 342], "q = (0, 0, 1) ≡ (1, 0, 0)": [66, 67, 74, 74, 80, 80, 92, 92, 94, 110, 124, 132, 132, 135, 135, 140, 151, 159, 159, 159, 161, 161, 164, 165, 172, 172, 179, 196, 208, 208, 208, 209, 216, 216, 238, 238, 238, 241, 251, 251, 256, 256, 264, 271, 280, 287, 287, 341], "q = (1/2, 0, 1/2)": [84, 84, 87, 87, 96, 96, 102, 102, 112, 112, 116, 116, 123, 123, 142, 142, 154, 154, 160, 160, 170, 170, 179, 179, 189, 189, 196, 196, 210, 210, 212, 212, 212, 212, 236, 236, 247, 247, 249, 249, 251, 251, 265, 265, 275, 275, 281, 281]}, "dispersion_cm-1": {"(ζ, 0, 0)": {"ζ = 0": [0, 0, 0, 78, 87, 87, 93, 93, 99, 126, 139, 139, 141, 141, 143, 147, 148, 148, 151, 154, 155, 164, 168, 168, 178, 181, 182, 198, 204, 208, 208, 210, 213, 213, 238, 245, 245, 245, 253, 253, 254, 258, 258, 278, 278, 284, 284, 343], "ζ = 1/2": [40, 52, 79, 80, 82, 90, 94, 99, 104, 106, 110, 126, 128, 135, 140, 149, 153, 153, 155, 158, 161, 165, 166, 174, 178, 178, 180, 194, 204, 205, 210, 211, 214, 216, 236, 237, 239, 247, 251, 256, 257, 261, 267, 272, 277, 279, 286, 342], "ζ = 1": [66, 67, 74, 74, 80, 80, 92, 92, 94, 110, 124, 132, 132, 135, 135, 140, 151, 159, 159, 159, 161, 161, 164, 165, 172, 172, 179, 196, 208, 208, 208, 209, 216, 216, 238, 238, 238, 241, 251, 251, 256, 256, 264, 271, 280, 287, 287, 341]}, "(ζ, ζ, 0)": {"ζ = 0": [0, 0, 0, 78, 87, 87, 93, 93, 99, 126, 139, 139, 141, 141, 143, 147, 148, 148, 151, 154, 155, 164, 168, 168, 178, 181, 182, 198, 204, 208, 208, 210, 213, 213, 238, 245, 245, 245, 253, 253, 254, 258, 258, 278, 278, 284, 284, 343], "ζ = 1/4": [29, 38, 65, 78, 80, 89, 93, 101, 102, 115, 117, 130, 137, 143, 144, 148, 149, 149, 155, 158, 160, 164, 167, 168, 178, 179, 182, 194, 203, 207, 207, 212, 214, 215, 236, 239, 245, 250, 251, 257, 257, 259, 260, 271, 277, 281, 285, 343], "ζ = 1/2": [54, 59, 64, 72, 85, 92, 99, 102, 110, 119, 120, 122, 130, 132, 136, 145, 148, 150, 156, 159, 160, 164, 165, 168, 172, 175, 182, 192, 202, 206, 207, 213, 216, 217, 239, 241, 251, 256, 256, 257, 257, 257, 258, 262, 274, 278, 288, 342]}, "(0, 0, ζ)": {"ζ = 0": [0, 0, 0, 78, 87, 87, 93, 93, 99, 126, 139, 139, 141, 141, 143, 147, 148, 148, 151, 154, 155, 164, 168, 168, 178, 181, 182, 198, 204, 208, 208, 210, 213, 213, 238, 245, 245, 245, 253, 253, 254, 258, 258, 278, 278, 284, 284, 343], "ζ = 1/2": [70, 70, 82, 89, 89, 101, 106, 107, 107, 118, 124, 124, 124, 134, 134, 148, 150, 156, 159, 162, 162, 168, 174, 186, 189, 189, 194, 204, 208, 208, 210, 211, 212, 212, 238, 238, 241, 246, 250, 250, 255, 255, 257, 259, 275, 277, 283, 283], "ζ = 1": [66, 67, 74, 74, 80, 80, 92, 92, 94, 110, 124, 132, 132, 135, 135, 140, 151, 159, 159, 159, 161, 161, 164, 165, 172, 172, 179, 196, 208, 208, 208, 209, 216, 216, 238, 238, 238, 241, 251, 251, 256, 256, 264, 271, 280, 287, 287, 341]}}, "density_of_states": {"bin_width_cm-1": 20, "percent_of_modes": [0, 0, 1, 4, 9, 8, 9, 9, 12, 6, 12, 5, 12, 8, 4, 0, 1, 0]}, "mean_frequency_cm-1": 180, "mean_frequency_by_element_cm-1": {"Ti": 200, "Cu": 160, "Sb": 142}, "debye_temperature_of_the_mean_frequency_K": 346, "widest_gap_cm-1": 0, "zero_point_energy_meV_per_atom": 33.5, "vibrational_free_energy_meV_per_atom": {"50 K": 33, "100 K": 30, "200 K": 13, "298 K": -14, "600 K": -141, "1000 K": -369}, "vibrational_entropy_J_per_K_mol_atoms": {"50 K": 2.4, "100 K": 9.5, "200 K": 22.3, "298 K": 31.3, "600 K": 48.1, "1000 K": 60.7}, "isochoric_heat_capacity_J_per_K_mol_atoms": {"50 K": 5.8, "100 K": 14.8, "200 K": 21.5, "298 K": 23.3, "600 K": 24.5, "1000 K": 24.8}, "isochoric_specific_heat_at_298_K_J_per_g_K": 0.341, "mean_on_site_force_constant_N_per_m": {"Ti": 123, "Cu": 105, "Sb": 175}, "rms_displacement_along_one_axis_at_298_K_Å": {"Ti": 0.08, "Cu": 0.083, "Sb": 0.074}, "rms_displacement_along_one_axis_at_0_K_Å": {"Ti": 0.045, "Cu": 0.043, "Sb": 0.035}, "rms_displacement_by_axis_at_298_K_Å": {"Ti": {"c": 0.082, "perpendicular to c": 0.08}, "Cu": {"c": 0.075, "perpendicular to c": 0.087}, "Sb": {"c": 0.083, "perpendicular to c": 0.068}}}, "ground_state": {"method": "r²SCAN", "program": "dft", "energy_above_hull_meV_per_atom": 17, "magnetic_order": "antiferromagnetic"}, "notes_on_the_results": {"notes": ["The zone's boundary is listed only where a wave doubles the cell. The softest mode there has 57% of its kinetic energy on Sb and 42% on Ti, and moves the atoms mostly along c. Sb moves furthest.", "The spectrum has no gap wider than 6 cm⁻¹.", "The forces are those of its calculated antiferromagnetic order at 0 K.", "The remaining notes are on the crystal's structure and ground state.", "DFT often gives a metal weak moments that the real one lacks, so this one's may not be real."]}, "run_times": {"this_property": ["r²SCAN single point, 50 runs (spin-polarised): from 58 s (32 atoms, 96 k-points) to 13 min (64 atoms, 48 k-points) on 16 vCPUs (AMD EPYC), summing to 6.6 h.", "r²SCAN single point, 77 runs (128 atoms, 24 k-points, spin-polarised): 9.8 to 27 min each on 32 vCPUs, summing to 19 h.", "phonopy, phonon spectrum and thermal properties from given force constants (16 atoms): 2 s on 4 vCPUs (AMD EPYC).", "phonopy, phonon density of states from given force constants (16 atoms): 3 s on 4 vCPUs (AMD EPYC).", "phonopy, phonon dispersion from given force constants (16 atoms): 2 s on 4 vCPUs (AMD EPYC).", "Together these used 704 vCPU-hours."]}}